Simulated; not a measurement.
{"formula": "Li2TaNbO6", "space_group": "R3", "property": "second-order optical susceptibility", "method": {"name": "r²SCAN perturbation theory to third order, for the electrons at low frequency with the ions held", "program": "The DFT code, with our own scripts for the figures over directions", "known_error": "In our tests on 17 crystals with gaps over 1.5 eV in r²SCAN, a main entry was typically 15% from the one measured with infrared light and at worst 3 times it, in NaNO₂, and small entries were far rougher."}, "notes": ["The response has local fields but no excitons, and keeps r²SCAN's own gap, which is about 4.1 eV on its k-mesh, though a mesh can miss the band edges.", "d is half of χ⁽²⁾, in Voigt's notation with x along a and z along c. Symmetry, and Kleinman's at low frequency, gives the entries that aren't listed, and all change sign in the inverted crystal.", "A powder's d is Kurtz and Perry's root mean square over orientations, which ignores phase matching. The largest d is a size, without its sign.", "The values leave out spin–orbit coupling.", "The remaining notes are on the crystal's structure and ground state.", "In a wide-gap oxide of Ti, V, Nb, Ta, Mo or W, the gap in r²SCAN is typically 0 to 15% below the measured edge of absorption, by our tests."], "values": {"powder_d_pm_per_V": 10.2, "largest_d_with_pump_and_harmonic_polarised_alike_pm_per_V": 18.9, "light_polarised_for_that_d": "along c", "d_pm_per_V": {"d33": -18.9, "d31": -4.41, "d11": 0.45, "d22": -0.04}, "refractive_indices_for_light_polarised": {"across c": 2.197, "along c": 2.175}, "miller_ratio_pm_per_V": 0.187}, "structure": {"cell": {"a": 5.136, "c": 13.84}, "sites": [["Li", "3a", 0, 0, 0], ["Li", "3a", 0, 0, 0.4965], ["Ta", "3a", 0, 0, 0.7152], ["Nb", "3a", 0, 0, 0.2159], ["O", "9b", 0.0456, 0.3437, 0.7814], ["O", "9b", 0.0466, 0.7029, 0.2817]], "relaxed_in": "r²SCAN", "starting_structure": "an ordered model of a disordered alloy, made by putting other elements into a structure from the Materials Project or the Crystallography Open Database and relaxing it with the learned potential PET-OMat"}, "ground_state": {"method": "r²SCAN", "program": "dft", "energy_above_hull_meV_per_atom": 2, "magnetic_order": "none"}, "notes_on_the_results": {"notes": ["Miller's ratio is the powder's d over the cube of the mean linear susceptibility. The run bounds its own numerical error at 0.03 pm/V in an entry of d."]}, "run_times": {"this_property": ["r²SCAN DFPT Raman tensors and χ⁽²⁾ with their ground state (10 atoms, 3×3×3 k-mesh, 4×4×4 k-mesh for the density and further k-points of its own for the field's response): 19 s on 16 vCPUs (AMD EPYC)."]}}